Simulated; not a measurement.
{"formula": "BaMnFeAs2", "space_group": "I-4m2", "property": "relaxed structure and formation energy", "method": {"name": "r²SCAN", "program": "dft", "known_error": "On compounds other than oxides and halides in our tests, it missed measured formation enthalpies by 0.06 eV per atom and volumes by 1.6% on average. Its competing phases and elements may have used any of our builds. Put on one zero, their energies agreed within 0.13 meV per atom in nine of ten, but about one magnetic run in fifty ended in another state."}, "notes": ["A learned potential took the relaxation's first steps, and DFT finished it. No distortion of lower symmetry was looked for, except any that an order of spins or orbitals brings, so the crystal may be unstable against one.", "The hull is built from a list of measured and predicted phases of these elements, in the same method. Most of those were relaxed by a learned potential and then loosely by DFT, which in a few left the potential's cell as it was.", "In our tests the cohesive energies of 22 transition metals missed by 0.4 eV per atom on average, and a compound carries its elements' errors in proportion.", "Our list of phases has no other structure of this formula, so none was compared.", "r²SCAN puts the magnetic metals Cr, Fe and Co too low in energy beside many of their compounds, so one that has been made can seem unstable, most of all where that element is among its competing phases. In our tests, the formation energies of CoSb, Co₂P, Zr₂Co, HfCo₂, FeGe, FeSi and Cr₃Si lay about 0.1 to 0.2 eV per atom above measured ones, but those of Pt's alloys with Cr or Fe (CrPt₃, FePt, FePt₃ and Fe₃Pt) lay about as far below.", "Its gap is called direct or indirect in the zone of the magnetic cell, which is 4 times as large as the crystal's primitive cell and folds its bands.", "r²SCAN's large moments can open a gap in a chalcogenide or pnictide of Fe, Co or Ni that is really a metal, as FeSe is, though a real gap may also be over twice as wide.", "r²SCAN can choose the wrong magnetic order, or give one to a crystal that really has none."], "caution": "Some of these results are doubtful; see the notes after them.", "values": {"formation_energy_eV_per_atom": -0.797, "energy_above_hull_meV_per_atom": 40, "cohesive_energy_eV_per_atom": 3.93, "band_gap_eV": 0.06, "gap_is_direct": false, "least_direct_gap_eV": 0.11, "density_g_per_cm3": 5.91, "volume_Å3_per_atom": 22.37, "magnetic_order": "antiferromagnetic", "kind_of_order_is_decided_in_this_method": true, "net_moment_μB_per_formula_unit": 0.0, "dimensions_of_bonding": 3, "is_polar": false, "nearest_neighbours_Å": {"Fe–As": 2.5, "Mn–As": 2.5, "Ba–As": 3.46}, "neighbours": {"Ba": "8 As at 3.46 Å [BaAs₈ cube]", "Mn": "4 As at 2.50 Å and 4 Fe at 2.88 Å [MnAs₄ tetrahedron]", "Fe": "4 As at 2.50 Å and 4 Mn at 2.88 Å [FeAs₄ tetrahedron]", "As": "2 Mn at 2.50 Å, 2 Fe at 2.50 Å and 4 Ba at 3.46 Å"}, "shortest_distances_of_other_pairs_Å": {"Ba–Mn": 3.94, "Ba–Fe": 3.94}, "lowest_mixture_of_other_formulas": [{"formula": "BaFe2As2", "space_group": "I4/mmm", "share_of_atoms": 0.5, "formation_energy_eV_per_atom": -0.684, "structure_is_from": "the Materials Project"}, {"formula": "BaMn2As2", "space_group": "I4/mmm", "share_of_atoms": 0.5, "formation_energy_eV_per_atom": -0.992, "structure_is_from": "the Materials Project"}], "energy_above_that_mixture_meV_per_atom": 40}, "structure": {"cell": {"a": 4.07, "c": 13.501}, "sites": [["Ba", "2a", 0, 0, 0], ["Mn", "2c", 0, 0.5, 0.25], ["Fe", "2d", 0, 0.5, 0.75], ["As", "4e", 0, 0, 0.3573]], "relaxed_in": "r²SCAN", "before_relaxation": {"source": "a calculated one from the Open Quantum Materials Database", "space_group": "I-4m2", "cell": {"a": 4.087, "c": 12.599}, "sites": [["Ba", "2a", 0, 0, 0], ["Mn", "2c", 0, 0.5, 0.25], ["Fe", "2d", 0, 0.5, 0.75], ["As", "4e", 0, 0, 0.3536]]}}, "notes_on_the_results": {"notes": ["Through its 8 As, Ba shares faces with 4 Ba, edges with 4 Ba, 4 Mn and 4 Fe, and corners with 8 Mn and 8 Fe. Through its 4 As, Mn shares edges with 4 Ba and 4 Fe, and corners with 8 Ba and 4 Mn (Mn–As–Mn 109°). Through its 4 As, Fe shares edges with 4 Ba and 4 Mn, and corners with 8 Ba and 4 Fe (Fe–As–Fe 109°).", "The formation energy is relative to bcc Ba, antiferromagnetic δ-Mn (lower in r²SCAN than its usual form), ferromagnetic bcc Fe and black As (not its usual form).", "In its magnetic order, a distortion strains the crystal by up to 1.2% and shifts atoms by up to 0.09 Å, which is averaged out in the structure that is given."]}, "run_times": {"relaxation_and_ground_state": ["The learned potential PET-OMat, first guess at the structure, which DFT may not use (5 atoms): 10 s on 4 vCPUs (AMD EPYC).", "r²SCAN single point, 20 runs (spin-polarised): from 12 s (5 atoms, 100 k-points) to 48 s (5 atoms, 1,152 k-points) on 4 vCPUs (AMD EPYC), summing to 7.3 min.", "r²SCAN single point, 12 runs (spin-polarised): from 14 s (10 atoms, 288 k-points, light settings) to 79 s (20 atoms, 288 k-points) on 16 vCPUs, summing to 7.4 min.", "r²SCAN relaxation (5 atoms, 400 k-points, spin-polarised, 6 steps): 39 s on 4 vCPUs (AMD EPYC).", "r²SCAN relaxation, 4 runs (spin-polarised): from 13 s (5 atoms, 400 k-points, 5 steps) to 59 s (20 atoms, 96 k-points, 6 steps) on 16 vCPUs (AMD EPYC), summing to 2.4 min.", "r²SCAN single point with band energies, 2 runs (20 atoms, 288 k-points, spin-polarised): 80 s (bands at 22 k-points) and 2.9 min (bands at 168 k-points) on 16 vCPUs (AMD EPYC).", "Together these used 4.3 vCPU-hours."]}}